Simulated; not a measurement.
{"formula": "Sr2IrAuC", "space_group": "P4/mmm", "property": "relaxed structure and formation energy", "method": {"name": "r²SCAN", "program": "our DFT code", "known_error": "On alloys and other crystals with few anions or none in our tests, it missed measured formation enthalpies by 0.05 eV per atom and volumes by 1.5% on average. Its competing phases and elements may have used any of our builds. Put on one zero, their energies agreed within 0.13 meV per atom in nine of ten, but about one magnetic run in fifty ended in another state."}, "notes": ["A learned potential took the relaxation's first steps, and DFT finished it. No distortion of lower symmetry was looked for, except any that an order of spins or orbitals brings, so the crystal may be unstable against one.", "The values with spin–orbit coupling rest on a further run, with no atom moved. All the others leave it out. In our tests on six compounds, our DFT code and VASP differed by 0.01 eV per atom on average in the coupling's effect on the formation energy.", "The hull is built from a list of measured and predicted phases of these elements, in the same method. Most of those were relaxed by a learned potential and then loosely by DFT, which in a few left the potential's cell as it was.", "In our tests the cohesive energies of 22 transition metals missed by 0.4 eV per atom on average, and a compound carries its elements' errors in proportion.", "The states at the Fermi level are averaged over about 0.1 eV.", "Our list of phases has no other structure of this formula, so none was compared."], "values": {"formation_energy_eV_per_atom": -0.471, "energy_above_hull_meV_per_atom": 25, "cohesive_energy_eV_per_atom": 4.82, "band_gap_eV": 0.0, "states_at_fermi_level_per_eV_per_atom": 0.33, "unenhanced_sommerfeld_coefficient_mJ_per_K2_per_mol_of_atoms": 0.79, "density_g_per_cm3": 8.29, "volume_Å3_per_atom": 23.11, "magnetic_order": "none", "formation_energy_with_spin_orbit_eV_per_atom": -0.458, "band_gap_with_spin_orbit_eV": 0.0, "states_at_fermi_level_with_spin_orbit_per_eV_per_atom": 0.34, "dimensions_of_bonding": 3, "is_polar": false, "nearest_neighbours_Å": {"Ir–C": 1.92, "Sr–C": 2.74, "Sr–Au": 3.35}, "neighbours": {"Sr": "2 C at 2.74 Å (180° apart), 4 Ir at 3.35 Å and 4 Au at 3.35 Å", "Ir": "2 C at 1.92 Å (180° apart) and 8 Sr at 3.35 Å", "Au": "8 Sr at 3.35 Å", "C": "2 Ir at 1.92 Å (180° apart) and 4 Sr at 2.74 Å [CIr₂Sr₄ octahedron]"}, "shortest_distances_of_other_pairs_Å": {"Sr–Sr": 3.84, "Ir–Ir": 3.84, "Au–Au": 3.84, "Ir–Au": 3.88}, "lowest_mixture_of_other_formulas": [{"formula": "SrAu", "space_group": "P2_1/m", "share_of_atoms": 0.4, "formation_energy_eV_per_atom": -0.822, "structure_is_from": "the Materials Project"}, {"formula": "Sr3IrC4", "space_group": "C2/m", "share_of_atoms": 0.291, "formation_energy_eV_per_atom": -0.24, "structure_is_from": "Alexandria"}, {"formula": "SrIr2", "space_group": "P4_132", "share_of_atoms": 0.245, "formation_energy_eV_per_atom": -0.379, "structure_is_from": "our own calculations"}, {"formula": "SrC6", "space_group": "P6_3/mmc", "share_of_atoms": 0.064, "formation_energy_eV_per_atom": -0.081, "structure_is_from": "the Materials Project"}], "energy_above_that_mixture_meV_per_atom": 25}, "structure": {"cell": {"a": 5.488, "c": 3.836}, "sites": [["Sr", "2e", 0, 0.5, 0.5], ["Ir", "1a", 0, 0, 0], ["Au", "1c", 0.5, 0.5, 0], ["C", "1b", 0, 0, 0.5]], "relaxed_in": "r²SCAN", "before_relaxation": {"source": "a calculated one from the Alexandria database", "space_group": "P4/mmm", "cell": {"a": 5.519, "c": 3.872}, "sites": [["Sr", "2e", 0, 0.5, 0.5], ["Ir", "1a", 0, 0, 0], ["Au", "1c", 0.5, 0.5, 0], ["C", "1b", 0, 0, 0.5]]}}, "notes_on_the_results": {"notes": ["The formation energy is relative to fcc Sr (ferromagnetic in r²SCAN, unlike the real metal; the moments lower that metal by about 8 meV per Sr atom), fcc Ir, fcc Au and graphite.", "No lower state came from starting with parallel spins."]}, "run_times": {"relaxation_and_ground_state": ["The learned potential PET-MAD, first guess at the structure, which DFT may not use (5 atoms): 12 s on 4 vCPUs (AMD EPYC).", "Our DFT code, r²SCAN single point, 5 runs (5 atoms): from 7 s (72 k-points, spin-polarised) to 12 s (784 k-points) on 4 vCPUs (AMD EPYC), summing to 47 s.", "Our DFT code, r²SCAN relaxation (5 atoms, 320 k-points, 4 steps): 11 s on 4 vCPUs (AMD EPYC).", "Our DFT code, r²SCAN single point with band energies (5 atoms, 350 k-points, bands at 194 k-points): 13 s on 4 vCPUs (AMD EPYC).", "Our DFT code, r²SCAN single point with density of states (5 atoms, 250 k-points, 2,000-point k-mesh for the density of states): 18 s on 4 vCPUs (AMD EPYC).", "Our DFT code, r²SCAN+SOC single point with density of states (5 atoms, 250 k-points, 2,000-point k-mesh for the density of states): 17 s on 16 vCPUs (AMD EPYC).", "Together these used 11 vCPU-minutes."]}}